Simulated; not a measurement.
{"formula": "Ni2P2Se3S3", "space_group": "P1", "property": "orbital make-up of the electronic states", "method": {"name": "r²SCAN+rVV10, with Löwdin's projections of the states", "program": "our DFT code", "known_error": "In our tests on 61 crystals, our DFT code and VASP agreed within 0.05 eV on a centre and 1 point on a share nine times in ten, but another choice of orbitals often changes a share by 10 to 60% of itself, and typically moves a centre by 0.1 eV, or by 0.3 for an early metal's d and 0.7 for a metal's p."}, "notes": ["Our DFT code projects the states on free atoms' orbitals, made orthogonal by Löwdin's method, and our own script averages over energy, so counts and shares are approximate.", "A shell's centre is the mean energy of the middle 80% of its filled states, over all its element's atoms, and its marks are the means around their 10% and 90% points. Its count includes its share of the bonds, so a formally empty shell has one too.", "Energies are from the valence-band top, and states are counted down to −12 eV, or −17 for P 3p, Se 4p and S 3p. A shell may have gaps between its marks, so its centre is a mean and needn't be a level. Weight in a distant band can pull a mark far out, and the centre too.", "The shares of the highest filled and the lowest empty state are means over any states that are degenerate with them. Those within 0.3 eV can differ, since a flatter band nearby can outweigh that state.", "The rest of the states lies in shells that aren't named, such as most elements' outer s, or in no orbital, as between the atoms. Most metals' empty p shells aren't projected on, so their neighbours' counts and shares take in part of that weight.", "These states are calculated without spin–orbit coupling, which would split Se 4p.", "The remaining notes are on the crystal's structure and ground state.", "Without a U, the gap in r²SCAN+rVV10 of a compound with moments on an open d shell can be several times too narrow.", "r²SCAN+rVV10 can choose the wrong magnetic order, or give one to a crystal that really has none."], "structure": {"cell": {"a": 5.939, "b": 5.971, "c": 6.772, "alpha": 81.47, "beta": 73.55, "gamma": 60.52}, "sites": [["Ni", "1a", 0, 0, 0], ["Ni", "1a", 0.3332, 0.3441, 0.0014], ["P", "1a", 0.6251, 0.6572, 0.1618], ["P", "1a", 0.7108, 0.6722, 0.827], ["Se", "1a", 0.0968, 0.3228, 0.7473], ["Se", "1a", 0.2447, 0.0108, 0.2477], ["Se", "1a", 0.7422, 0.0269, 0.7486], ["S", "1a", 0.3914, 0.6734, 0.7688], ["S", "1a", 0.5988, 0.3244, 0.2279], ["S", "1a", 0.9367, 0.664, 0.2277]], "relaxed_in": "r²SCAN+rVV10", "starting_structure": "a calculated one from the Alexandria database"}, "values": {"filled_shells": {"Ni 3d": {"electrons_per_atom": 8.5, "centre_eV": -2.23, "lower_mark_eV": -4.1, "upper_mark_eV": -0.9}, "P 3p": {"electrons_per_atom": 3.0, "centre_eV": null, "lower_mark_eV": null, "upper_mark_eV": -2.4}, "Se 4p": {"electrons_per_atom": 4.4, "centre_eV": -2.89, "lower_mark_eV": -6.4, "upper_mark_eV": -0.5}, "S 3p": {"electrons_per_atom": 4.6, "centre_eV": -3.41, "lower_mark_eV": -6.8, "upper_mark_eV": -0.9}}, "shares_within_0.3_eV_of_the_valence_band_top_percent": {"Se 4p": 47, "Ni 3d": 23, "S 3p": 23, "P 3p": 3, "the rest": 4}, "shares_within_0.3_eV_of_the_conduction_band_bottom_percent": {"Ni 3d": 60, "Se 4p": 16, "S 3p": 12, "P 3p": 5, "the rest": 6}, "shares_of_the_highest_filled_state_percent": {"Se 4p": 47, "S 3p": 26, "Ni 3d": 21, "P 3p": 2, "the rest": 4}, "shares_of_the_lowest_empty_state_percent": {"Ni 3d": 65, "Se 4p": 14, "S 3p": 8, "P 3p": 6, "the rest": 7}}, "ground_state": {"method": "r²SCAN+rVV10", "program": "our DFT code", "energy_above_hull_meV_per_atom": 5, "magnetic_order": "antiferromagnetic"}, "notes_on_the_results": {"notes": ["Part of P 3p lies far down, among the s bands, which pull its lower mark down to −13.8 eV, and can pull its centre too, which comes out at −7.17 eV, so neither is given as a value."]}, "run_times": {"this_property": ["Our DFT code, r²SCAN+rVV10 single point with density of states (20 atoms, 60 k-points, 540-point k-mesh for the density of states, spin-polarised): 4.1 min on 16 vCPUs (AMD EPYC)."]}}